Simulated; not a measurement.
{"material": "amorphous SiO₂/largely crystalline HfO₂ with an oxide layer of 75% Y and 25% Mo", "family": "dipole layers between amorphous silica and largely crystalline hafnia", "design": {"dopant": "Y", "codopant": "Mo", "share": 25}, "added_cations_1e14_per_cm2": {"Mo": 1.81, "Y": 5.44}, "method": "Learned potentials made this structure. NEP89 quenched the two films, and PET-MAD relaxed them, and then, with every mass set to 25 u, melted the middle of the stack at 5000 K, held it at 3200 K for 4.5 ps, cooled it to 1400 K in 9 ps and then to 100 K, and relaxed it. r²SCAN at 500 eV (PAW, Γ point, dipole correction) then relaxed it for up to 12 steps, towards 0.12 eV/Å. Atoms tagged 0 stayed where the potentials put them, and those tagged 2 moved as one body. The undoped stacks' and crystalline oxides' values were calculated beforehand in the DFT code, with the same PAW files. A threshold shift is the vacuum step of a blank, which is the same stack with a layer of HfO₂, less this stack's.", "check_against_measurements": "This method missed its check: for six elements, differences between mean shifts were 0.32 V off, where 0.25 was allowed and predicting no change gives 0.44. That supports a large change's direction, and not its size. The other quantities are unchecked. No measured shift was compared for Mo. Measured with Y alone, in other stacks: −0.14 V for 0.1 nm of its oxide, and −0.22 V for 0.7 nm (Zheng et al., IEEE Transactions on Electron Devices, 2022).", "limits": "There is no silicon channel, gate metal or fixed charge, and the layer was put at the interface by hand. The potentials have no explicit long-range electrostatics. PET-MAD's energies favour large dipoles more than r²SCAN's do, so it probably exaggerates differences between layers. The slab's free faces can set its gap. The melt's height is fixed by an assumed volume for each oxide, which the added thickness mostly repeats.", "note": "This is one small glass. Its step scatters from glass to glass by 0.6 to 1.2 V, depending on the layer, so only the mean of many is a prediction. A state's shares are as the DFT code divides it among the atoms, and another division would give other shares.", "zero_of_the_shifts": "The blank only adds HfO₂ to HfO₂, which should shift nothing, yet its vacuum step lies 0.26 ± 0.05 V from that of the stack with no layer, for an unknown cause. So the zero of these shifts is unsure by about that much, and those from the blank were mostly more negative than the measured ones.", "threshold_shift_of_all_cells_V": {"mean": -0.419, "standard_error": 0.08, "cells": 128, "mean_from_the_stack_with_no_layer": -0.154}, "r2SCAN": {"vacuum_step_hafnia_less_silica_eV": -1.459, "slab_gap_eV": 2.203, "highest_filled_state_shares": {"Si": 0.02, "O": 0.95, "Hf": 0.0, "Y": 0.02, "Mo": 0.0}, "lowest_empty_state_shares": {"Si": 0.02, "O": 0.38, "Hf": 0.0, "Y": 0.01, "Mo": 0.58}, "threshold_shift_V": -0.407, "largest_force_left_eV_per_angstrom": 0.325, "dopants": {"Mo": {"effective_coordination_number": 4.29, "oxygen_bond_angstrom": 1.807, "share_of_its_oxygens_on_Si": 0.44, "share_of_its_oxygens_on_Hf": 0.22}, "Y": {"effective_coordination_number": 5.36, "oxygen_bond_angstrom": 2.254, "share_of_its_oxygens_on_Si": 0.52, "share_of_its_oxygens_on_Hf": 0.52}}, "Si_O_Si_bridges": 39, "oxygens_on_one_Si": 18, "O_O_bonds": 0}, "structure_from_the_learned_potentials": {"cell_angstrom": [10.5, 10.5, 30.0], "elements": "Si O O O O Si O Si O O O O O O O O Si O O O O Si Si O Si Si Si Si O O O O O O O O O Si O O O Si Si O O O Si O Si Si Si Si O O Si O O O O O O O Si Si O O Si Si O Si O O O O O O O Hf O O O O O O Hf Hf Hf Hf Hf Hf Hf O O Hf Hf Hf Hf Hf Hf Hf Hf Hf Hf O O O O O Hf O O O Hf O O Hf O O O O O O O O O O O O O Hf O O Hf O O O O O Hf O O O O O O Y Y O O O O O Mo O Y Mo Y O O O O Y O O Y O O", "tags": "00000110011001011111111110001000100000011011111001110100100101001111111022111212111212111222212111111221221221112122111222122212221122221112211211111111111111111111111", "positions_angstrom": [[9.438, 1.567, 7.518], [3.667, 6.087, 7.678], [10.252, 8.343, 5.898], [7.912, 2.169, 7.671], [0.241, 3.894, 8.799], [2.522, 9.539, 14.272], [5.592, 7.474, 14.52], [0.986, 3.529, 7.426], [6.335, 0.138, 7.433], [6.931, 5.744, 11.852], [7.022, 0.864, 11.768], [3.45, 8.221, 9.201], [4.907, 9.695, 5.541], [10.482, 0.911, 11.48], [9.073, 8.654, 8.397], [2.819, 0.312, 13.274], [0.296, 5.423, 12.616], [7.508, 9.38, 13.473], [0.695, 5.374, 11.009], [3.077, 9.949, 15.755], [10.034, 9.031, 10.476], [6.316, 6.916, 10.897], [5.761, 6.59, 15.931], [9.428, 6.265, 12.677], [10.094, 4.915, 9.886], [6.342, 1.71, 7.788], [2.511, 9.424, 8.611], [1.383, 8.343, 6.101], [0.972, 9.198, 14.556], [2.467, 2.821, 7.548], [5.47, 8.047, 7.481], [5.261, 2.635, 6.972], [6.405, 3.357, 11.278], [9.355, 0.16, 6.738], [1.267, 4.969, 6.752], [10.402, 2.577, 6.662], [9.43, 6.233, 9.138], [3.481, 10.419, 5.953], [10.253, 1.352, 8.912], [1.714, 10.262, 9.718], [5.466, 6.494, 9.599], [2.72, 5.62, 6.431], [4.097, 1.276, 13.055], [8.864, 4.148, 10.681], [5.944, 1.713, 9.356], [5.272, 7.587, 11.969], [4.468, 7.196, 13.347], [7.583, 8.795, 6.152], [6.082, 9.27, 6.617], [5.992, 1.83, 10.947], [6.991, 0.383, 13.376], [9.127, 7.834, 9.743], [2.229, 6.995, 5.667], [7.91, 1.438, 14.214], [9.071, 9.065, 6.808], [2.196, 9.582, 5.382], [3.283, 8.239, 13.609], [1.453, 8.596, 7.707], [3.56, 4.339, 5.765], [7.649, 7.772, 10.504], [3.37, 10.364, 7.593], [0.382, 3.942, 13.215], [4.518, 7.212, 8.49], [3.714, 2.834, 6.451], [7.095, 5.749, 15.535], [8.129, 3.818, 13.23], [7.994, 9.908, 17.496], [7.648, 4.265, 11.764], [4.087, 5.585, 13.482], [0.155, 0.121, 10.119], [4.496, 1.488, 11.502], [3.457, 1.497, 5.522], [0.306, 9.872, 22.591], [3.81, 2.098, 22.799], [9.029, 3.199, 16.93], [2.12, 8.787, 20.934], [2.509, 3.806, 15.777], [7.309, 0.626, 24.18], [5.531, 3.534, 21.024], [7.304, 9.872, 22.593], [3.846, 3.566, 18.986], [5.594, 6.033, 20.772], [2.047, 3.458, 20.923], [5.556, 7.032, 24.611], [7.369, 5.005, 20.507], [3.808, 0.624, 24.178], [8.811, 2.417, 18.884], [7.344, 10.345, 20.557], [0.506, 3.1, 16.459], [2.057, 8.463, 23.076], [9.057, 3.216, 23.095], [9.055, 4.59, 24.565], [2.058, 1.776, 24.615], [9.097, 7.561, 19.132], [5.557, 8.462, 23.075], [0.344, 10.088, 20.524], [2.246, 2.328, 19.17], [5.521, 2.358, 19.442], [5.557, 7.449, 19.252], [3.78, 4.978, 20.505], [3.837, 10.117, 20.47], [7.306, 5.882, 24.19], [3.806, 5.883, 24.189], [0.127, 6.327, 18.829], [9.056, 7.031, 24.611], [5.555, 9.837, 24.542], [5.58, 8.776, 20.897], [2.055, 4.59, 24.564], [5.558, 3.214, 23.096], [5.395, 0.643, 13.834], [3.976, 8.907, 18.852], [1.595, 7.583, 16.62], [0.306, 5.882, 24.188], [0.302, 5.201, 15.971], [3.805, 4.622, 22.61], [0.308, 0.626, 24.179], [0.512, 9.162, 18.796], [5.514, 0.832, 20.86], [1.997, 5.958, 20.623], [0.306, 4.624, 22.609], [5.556, 4.591, 24.564], [7.307, 4.624, 22.609], [7.128, 1.233, 19.004], [0.307, 2.101, 22.8], [9.06, 9.835, 24.544], [2.056, 7.032, 24.609], [9.237, 0.845, 20.356], [3.807, 7.346, 22.794], [0.306, 7.345, 22.792], [9.057, 8.461, 23.076], [9.094, 6.057, 20.777], [9.022, 3.502, 20.754], [2.059, 3.215, 23.095], [9.058, 1.774, 24.617], [7.306, 7.345, 22.793], [7.309, 2.1, 22.801], [4.055, 1.016, 18.733], [2.018, 0.779, 20.405], [0.269, 4.894, 20.411], [5.56, 1.775, 24.618], [2.058, 9.837, 24.544], [3.943, 6.299, 18.94], [9.08, 8.788, 20.843], [3.802, 9.871, 22.591], [4.441, 5.632, 16.011], [0.492, 10.167, 16.574], [4.757, 9.923, 17.024], [7.127, 3.689, 18.931], [5.657, 7.688, 17.113], [9.557, 7.479, 15.168], [8.97, 8.616, 17.275], [7.246, 9.208, 18.897], [0.643, 6.815, 15.32], [5.341, 3.298, 15.518], [7.894, 7.308, 13.726], [3.948, 4.182, 14.858], [9.883, 2.055, 13.136], [7.378, 6.51, 18.987], [9.141, 0.595, 17.624], [1.436, 1.559, 17.475], [0.185, 1.687, 15.179], [2.067, 7.468, 18.975], [6.788, 10.333, 16.549], [0.416, 3.425, 18.816], [7.542, 3.448, 15.302], [3.728, 2.79, 13.606], [1.313, 6.322, 13.665]]}, "structure_after_r2SCAN": {"cell_angstrom": [10.5, 10.5, 30.0], "elements": "Si O O O O Si O Si O O O O O O O O Si O O O O Si Si O Si Si Si Si O O O O O O O O O Si O O O Si Si O O O Si O Si Si Si Si O O Si O O O O O O O Si Si O O Si Si O Si O O O O O O O Hf O O O O O O Hf Hf Hf Hf Hf Hf Hf O O Hf Hf Hf Hf Hf Hf Hf Hf Hf Hf O O O O O Hf O O O Hf O O Hf O O O O O O O O O O O O O Hf O O Hf O O O O O Hf O O O O O O Y Y O O O O O Mo O Y Mo Y O O O O Y O O Y O O", "tags": "00000110011001011111111110001000100000011011111001110100100101001111111022111212111212111222212111111221221221112122111222122212221122221112211211111111111111111111111", "positions_angstrom": [[9.438, 1.567, 7.518], [3.667, 6.087, 7.678], [10.252, 8.343, 5.898], [7.912, 2.169, 7.671], [0.241, 3.894, 8.799], [2.646, 9.75, 14.086], [5.837, 7.644, 14.242], [0.986, 3.529, 7.426], [6.335, 0.138, 7.433], [6.961, 5.909, 11.796], [7.143, 1.13, 11.774], [3.45, 8.221, 9.201], [4.907, 9.695, 5.541], [10.509, 0.932, 11.452], [9.073, 8.654, 8.397], [2.951, 0.479, 13.06], [0.382, 5.576, 12.584], [7.651, 9.633, 13.428], [0.762, 5.2, 11.011], [3.115, 10.333, 15.542], [10.094, 9.03, 10.462], [6.341, 7.038, 10.809], [6.029, 6.918, 15.73], [9.526, 6.432, 12.418], [10.113, 4.916, 9.874], [6.342, 1.71, 7.788], [2.511, 9.424, 8.611], [1.383, 8.343, 6.101], [1.111, 9.322, 14.282], [2.467, 2.821, 7.548], [5.47, 8.047, 7.481], [5.261, 2.635, 6.972], [6.39, 3.56, 11.158], [9.355, 0.16, 6.738], [1.267, 4.969, 6.752], [10.402, 2.577, 6.662], [9.43, 6.233, 9.138], [3.481, 10.419, 5.953], [10.253, 1.352, 8.912], [1.74, 10.288, 9.708], [5.516, 6.493, 9.546], [2.72, 5.62, 6.431], [4.215, 1.472, 13.003], [8.876, 4.154, 10.651], [5.995, 1.744, 9.348], [5.265, 7.782, 11.77], [4.606, 7.377, 13.2], [7.583, 8.795, 6.152], [6.082, 9.27, 6.617], [6.072, 1.998, 10.906], [7.117, 0.629, 13.38], [9.172, 7.848, 9.736], [2.229, 6.995, 5.667], [8.057, 1.699, 14.148], [9.071, 9.065, 6.808], [2.196, 9.582, 5.382], [3.466, 8.42, 13.6], [1.453, 8.596, 7.707], [3.56, 4.339, 5.765], [7.68, 7.888, 10.46], [3.37, 10.364, 7.593], [0.379, 4.203, 13.501], [4.518, 7.212, 8.49], [3.714, 2.834, 6.451], [7.361, 6.059, 15.388], [8.137, 4.036, 13.14], [8.303, 10.414, 17.134], [7.64, 4.428, 11.683], [4.236, 5.772, 13.364], [0.183, 0.131, 10.102], [4.599, 1.647, 11.458], [3.457, 1.497, 5.522], [0.705, 10.474, 22.199], [4.209, 2.7, 22.407], [9.489, 3.626, 16.544], [2.512, 9.386, 20.544], [2.878, 4.052, 15.76], [7.708, 1.228, 23.788], [5.948, 4.11, 20.601], [7.704, 10.474, 22.2], [4.216, 4.133, 18.583], [5.988, 6.612, 20.405], [2.483, 4.02, 20.53], [5.956, 7.634, 24.218], [7.747, 5.558, 20.094], [4.207, 1.226, 23.786], [9.251, 2.948, 18.539], [7.703, 10.914, 20.179], [0.828, 3.4, 15.782], [2.456, 9.065, 22.683], [9.457, 3.818, 22.703], [9.455, 5.192, 24.172], [2.458, 2.378, 24.223], [9.494, 8.107, 18.781], [5.957, 9.064, 22.683], [0.727, 10.652, 20.148], [2.574, 2.926, 18.712], [5.9, 2.924, 19.019], [5.95, 8.017, 18.901], [4.164, 5.53, 20.113], [4.199, 10.712, 20.061], [7.706, 6.484, 23.798], [4.206, 6.485, 23.797], [0.506, 6.854, 18.478], [9.456, 7.633, 24.218], [5.955, 10.439, 24.15], [5.976, 9.378, 20.514], [2.454, 5.192, 24.172], [5.958, 3.816, 22.704], [5.495, 0.827, 13.836], [4.353, 9.479, 18.469], [1.9, 8.029, 16.365], [0.706, 6.484, 23.796], [0.905, 5.575, 15.808], [4.204, 5.224, 22.218], [0.707, 1.228, 23.786], [0.789, 9.622, 18.467], [5.851, 1.424, 20.449], [2.383, 6.523, 20.26], [0.705, 5.226, 22.216], [5.956, 5.193, 24.172], [7.707, 5.226, 22.217], [7.525, 1.797, 18.681], [0.707, 2.703, 22.408], [9.459, 10.437, 24.151], [2.455, 7.634, 24.216], [9.646, 1.41, 19.989], [4.207, 7.948, 22.401], [0.705, 7.947, 22.4], [9.457, 9.063, 22.683], [9.462, 6.634, 20.395], [9.359, 4.074, 20.414], [2.458, 3.817, 22.703], [9.457, 2.376, 24.225], [7.706, 7.947, 22.4], [7.708, 2.702, 22.409], [4.426, 1.584, 18.275], [2.379, 1.357, 19.929], [0.651, 5.457, 20.048], [5.959, 2.377, 24.225], [2.458, 10.439, 24.151], [4.326, 6.87, 18.589], [9.463, 9.357, 20.486], [4.202, 10.473, 22.198], [4.758, 5.907, 15.857], [0.735, 10.542, 16.28], [4.98, 10.495, 16.604], [7.541, 4.235, 18.472], [5.958, 8.145, 16.76], [9.773, 7.508, 15.016], [9.294, 9.151, 16.827], [7.649, 9.723, 18.551], [0.97, 7.178, 15.095], [5.612, 3.506, 15.462], [8.131, 7.571, 13.575], [4.253, 4.417, 14.77], [9.852, 2.26, 12.906], [7.756, 7.064, 18.602], [9.442, 1.09, 17.292], [1.636, 2.058, 17.096], [0.428, 1.795, 14.748], [2.445, 8.008, 18.625], [7.039, 10.837, 16.267], [0.744, 3.941, 18.584], [7.774, 3.795, 15.241], [3.913, 2.986, 13.568], [1.454, 6.58, 13.366]]}, "run_times": ["melt and quench of 2 cells with the learned potential PET-MAD, 64 runs (167 atoms): 3,238 to 5,527 s each on 4 vCPUs (AMD EPYC, Intel Xeon).", "r²SCAN relaxation, 128 runs (167 atoms): 131 to 953 s each on 16 vCPUs (AMD EPYC, Intel Xeon).", "HSE06 single point, 4 runs (167 atoms): 482 to 805 s each on 16 vCPUs (AMD EPYC, Intel Xeon)."]}